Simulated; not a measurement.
{"property": "binding energies and charge levels of a defect pair", "host": "fluorite CaF₂", "formula": "CaF2", "space_group": "Fm-3m", "defect": "Y on a site of Ca next to an interstitial F", "symbol": "Y_Ca–F_i", "method": "The defects' values and the gaps are calculated by DFT, and not measured. The main ones are the hybrid HSE06's, with PBE0's and r²SCAN's beside them where those were obtained. The program is the DFT code (and for some runs version 0.2.0), a plane-wave PAW code, at 420 eV, with one mean-value k-point in each supercell. In every functional the cell is held at r²SCAN's lattice, and the host's sites and the distances between them are r²SCAN's. At each charge r²SCAN relaxed many starts in the small cell (sites, bonds made or broken, spins and random moves), and the best of those in the main cell. HSE06 then relaxed the best few at the charges that might be stable, with further starts where a carrier might settle on one atom. PBE0, whose gap is wider, relaxed HSE06's lowest states again. Charged cells have Kumagai and Oba's correction (Phys. Rev. B 89, 195205), by our own code, with the static permittivity. Band edges are the perfect crystal's in the same functional, a hybrid's from a coarse mesh plus r²SCAN's change to a fine one, and they aren't shifted to the measured gap. As a check of the size, r²SCAN's lowest structures were relaxed again in the large cell. There is no spin–orbit coupling, dispersion term or vibrational energy. Each run's spin is collinear and fixed. Open shells with no net spin were tried only on dangling bonds in a covalent crystal, or where some moments had turned over by themselves. Holes on separate anions were mostly tried only with parallel spins, so their net spin is undecided.", "known_error": "Against 60 measured levels of pairs, most of them in Si and none a deep one in an oxide, this method's HSE06 missed by 0.09 eV on average and by at most 0.42, so close levels or spins may be in the wrong order, and 14 of the 60 came out metastable or at or beyond a band's edge. Against 18 measured binding energies HSE06 missed by 0.21 eV on average and by at most 0.74, nearly always binding too strongly. Other functionals' values weren't checked against measurements. Levels in wide-gap oxides and nitrides are probably less sure, since they move with the share of exact exchange. The large cell moved about 95% of r²SCAN's levels and bindings by 0.09 eV or less, though it tends to move a layered host's further. Searching 61 defects again, with three times the random moves, found a lower state in HSE06 for 5 of them, by 0.2 to 0.5 eV, and at 7 of 183 stable charges.", "definitions": "The two parts are nearest neighbours of their kinds of site, and an interstitial lies beside its partner or on an atom beside it. A binding energy is the separate parts' energy less the pair's, so it's positive where they attract. At a fixed charge the parts share it in the cheapest way that their counted states allow, which may leave a hole (h⁺) or an electron (e⁻) to the crystal. At a given Fermi level each has its own stable charge, and electrons come and go at that level. A neutral defect is the lowest of its neutral state and its charged ones with their carriers given to the crystal, at the band's edge or self-trapped. Each charge has the lowest sites, shape and spin that were found for it, so a level may join states on unlike sites. Levels are thermodynamic. Stable charges, structures and unlabelled values are HSE06's. A level at or just beyond an edge is of a localised state, and may lie inside the real gap, above all where HSE06's is too narrow. Another functional's values are for the same charges, from its own valence band, and may lie outside its own gap. They're left out where no such state was obtained in it, or its lowest isn't counted. A state isn't counted if a carrier has over 30% of its weight spread on the far half of the atoms, so shallow, hydrogen-like levels are missing, and such a donor or acceptor shows as charged across the gap. Nor is one in which the host breaks down at an extreme charge, by joining its anions with more holes than the parts bring or by further atoms leaving their sites, though most that have a milder charge's shape do count, as do most pairs with v_O at +2. Such states weren't searched in full. A state's energy is its cell's less the perfect cell's, with its electrons exchanged at the valence band's top and no reservoir for its atoms. Its nearest atoms are in Å from its middle. An atom's moment is the spin in its share of the cell, which can be a neighbour's dangling bond's. A small v is a vacancy.", "notes_with_values_in_HSE06_unless_they_name_another_method": ["Some of these results are doubtful; see the notes after them."], "band_gap_eV": {"HSE06": 9.45, "PBE0": 10.22, "r2SCAN": 8.03}, "binding_energies": {"at_fixed_charge": [{"reaction": "Y_Ca(+1) + F_i(0) → Y_Ca–F_i(+1)", "binding_eV": {"HSE06": 0.02, "PBE0": 0.02, "r2SCAN": 0.02, "r2SCAN_in_the_large_cell": 0.01}}, {"reaction": "Y_Ca(+1) + F_i(-1) → Y_Ca–F_i(0)", "binding_eV": {"HSE06": 0.61, "PBE0": 0.61, "r2SCAN": 0.63, "r2SCAN_in_the_large_cell": 0.63}}, {"reaction": "Y_Ca(0) + F_i(-1) → Y_Ca–F_i(-1)", "binding_eV": {"HSE06": 0.38, "PBE0": 0.38, "r2SCAN": 0.35, "r2SCAN_in_the_large_cell": 0.36}}, {"reaction": "Y_Ca(-1) + F_i(-1) → Y_Ca–F_i(-2)", "binding_eV": {"HSE06": -0.16, "PBE0": -0.17, "r2SCAN": -0.2, "r2SCAN_in_the_large_cell": -0.21}}], "by_fermi_level_in_HSE06": [{"fermi_level": "the host's own trapped hole's", "reaction": "Y_Ca(+1) + F_i(+1) + e⁻ → Y_Ca–F_i(+1)", "binding_eV": {"HSE06": -0.35}}, {"fermi_level": "mid-gap", "reaction": "Y_Ca(+1) + F_i(-1) → Y_Ca–F_i(0)", "binding_eV": {"HSE06": 0.61}}, {"fermi_level": "the conduction band's bottom", "reaction": "Y_Ca(-1) + F_i(-1) → Y_Ca–F_i(-2)", "binding_eV": {"HSE06": -0.16}}], "between_neutral_defects_in_HSE06": {"binding_eV": {"HSE06": 7.52}, "with_their_carriers_in_the_crystal": []}}, "stable_charges_in_HSE06": [1, 0, -1, -2], "charge_transition_levels": [{"transition": "(+1/0)", "above_valence_band_eV": {"HSE06": 1.38, "PBE0": 1.77, "r2SCAN": 0.4, "r2SCAN_in_the_large_cell": 0.4}, "below_conduction_band_in_HSE06_eV": 8.07}, {"transition": "(0/-1)", "above_valence_band_eV": {"HSE06": 9.11, "PBE0": 9.51, "r2SCAN": 7.93, "r2SCAN_in_the_large_cell": 7.93}, "below_conduction_band_in_HSE06_eV": 0.34}, {"transition": "(-1/-2)", "above_valence_band_eV": {"HSE06": 9.27, "PBE0": 9.67, "r2SCAN": 8.2, "r2SCAN_in_the_large_cell": 8.21}, "below_conduction_band_in_HSE06_eV": 0.18}], "parts_alone": {"Y_Ca": {"stable_charges_in_HSE06": [1, -1], "charge_transition_levels": [{"transition": "(+1/-1)", "above_valence_band_eV": {"HSE06": 8.8, "PBE0": 9.2, "r2SCAN": 7.65, "r2SCAN_in_the_large_cell": 7.65}, "below_conduction_band_in_HSE06_eV": 0.65}], "levels_of_metastable_charges_between": [{"transition": "(+1/0)", "above_valence_band_eV": {"HSE06": 8.88, "PBE0": 9.28, "r2SCAN": 7.65, "r2SCAN_in_the_large_cell": 7.66}, "below_conduction_band_in_HSE06_eV": 0.57}, {"transition": "(0/-1)", "above_valence_band_eV": {"HSE06": 8.73, "PBE0": 9.12, "r2SCAN": 7.64, "r2SCAN_in_the_large_cell": 7.64}, "below_conduction_band_in_HSE06_eV": 0.72}]}, "F_i": {"stable_charges_in_HSE06": [1, 0, -1], "charge_transition_levels": [{"transition": "(+1/0)", "above_valence_band_eV": {"HSE06": 0.77, "PBE0": 1.16, "r2SCAN": -0.15, "r2SCAN_in_the_large_cell": -0.15}, "below_conduction_band_in_HSE06_eV": 8.68}, {"transition": "(0/-1)", "above_valence_band_eV": {"HSE06": 1.97, "PBE0": 2.36, "r2SCAN": 1.01, "r2SCAN_in_the_large_cell": 1.02}, "below_conduction_band_in_HSE06_eV": 7.48}]}}, "states": [{"method": "HSE06", "charge": 1, "stable_for_fermi_levels_eV": [0.0, 1.38], "net_spin_μB": 1, "structure": "One Y lies on an 8-fold site of Ca, with 9 F at 2.26 to 2.94 Å. One F lies between the sites, with 4 F at 1.92 to 2.42 Å, 3 Ca at 2.55 to 2.58 Å and 1 Y at 2.94 Å. Those two atoms are 2.94 Å apart. Its largest moments, in μB, are 0.62 on F and 0.35 on F.", "energy_eV": {"HSE06": -2844.112}, "of_which_Kumagai_Oba_correction_eV": 0.339, "nearest_atoms": ["Y 0.10 1.47 0.10", "F -0.10 -1.47 -0.10", "F -1.22 -2.54 -1.22", "F -1.26 0.29 -1.27", "F -1.19 2.80 1.42", "F 1.40 0.13 1.40", "F -1.19 2.84 -1.19", "F 1.43 2.76 1.43", "F 1.42 2.81 -1.19", "F 1.46 0.22 -1.25", "F -1.25 0.21 1.46", "F -1.33 -2.67 1.59", "F 1.59 -2.66 -1.34", "Ca 0.17 -3.99 0.17", "F 1.52 -2.63 1.53", "Ca -2.65 -1.24 0.19", "Ca 0.18 -1.24 -2.65", "Ca 2.86 -1.31 0.10", "Ca 0.10 -1.31 2.86"]}, {"method": "HSE06", "charge": 0, "stable_for_fermi_levels_eV": [1.38, 9.11], "net_spin_μB": 0, "structure": "One F lies between the sites, with 1 Y at 2.36 Å, 8 F at 2.41 to 2.58 Å and 3 Ca at 2.64 to 2.65 Å. One Y lies on an 8-fold site of Ca, with 9 F at 2.27 to 2.37 Å. Those two atoms are 2.36 Å apart.", "energy_eV": {"HSE06": -2842.733}, "of_which_Kumagai_Oba_correction_eV": 0, "nearest_atoms": ["F 0.00 0.00 -1.18", "Y 0.00 0.00 1.18", "F 1.43 -1.43 0.14", "F 1.43 1.43 0.14", "F -1.43 -1.43 0.15", "F -1.43 1.43 0.14", "F -1.30 1.30 2.67", "F 1.31 -1.30 2.67", "F -1.30 -1.31 2.67", "F 1.31 1.31 2.67", "F 1.43 -1.42 -2.78", "F -1.42 1.43 -2.79", "F -1.42 -1.43 -2.79", "F 1.43 1.43 -2.78", "Ca -2.63 0.00 -1.39", "Ca 0.00 -2.64 -1.39", "Ca 2.64 0.00 -1.39", "Ca 0.00 2.65 -1.39", "Ca 0.00 0.00 -4.01"], "next_state_found": {"method": "HSE06", "higher_by_eV": {"HSE06": 0.13}, "net_spin_μB": 0, "structure": "One Y lies on an 8-fold site of Ca, with 8 F at 2.19 to 2.28 Å. One F lies between the sites, with 8 F at 2.48 to 2.56 Å and 4 Ca at 2.52 to 2.65 Å. Those two atoms are 4.67 Å apart."}}, {"method": "HSE06", "charge": -1, "stable_for_fermi_levels_eV": [9.11, 9.27], "net_spin_μB": 1, "structure": "One F lies between the sites, with 1 Y at 2.21 Å, 2 Ca at 2.32 Å and 7 F at 2.40 to 2.75 Å. One Y lies on an 8-fold site of Ca, with 9 F at 2.21 to 2.51 Å. One F lies between the sites, with 1 Y at 2.21 Å, 2 Ca at 2.31 to 2.32 Å and 7 F at 2.40 to 2.75 Å. A 4-fold site of F is empty, 1.64 Å from the F, 2.14 Å from the Y and 1.64 Å from the F. Its largest moments, in μB, are 0.28 on Y, 0.12 on Ca and 0.12 on Ca.", "energy_eV": {"HSE06": -2833.622}, "of_which_Kumagai_Oba_correction_eV": 0.094, "nearest_atoms": ["F 0.63 0.17 -1.25", "Y 0.93 0.45 0.93", "F -1.25 0.17 0.63", "Ca 1.08 -2.07 -1.62", "Ca -1.63 -2.07 1.08", "Ca -1.62 0.60 -1.62", "F -3.15 -0.87 -0.40", "F -0.40 -0.88 -3.15", "F -0.22 -0.77 2.65", "F 2.40 -0.75 2.40", "F 2.65 -0.77 -0.23", "F 2.44 1.92 -0.26", "F -0.26 1.92 2.44", "F -0.22 2.25 -0.22", "F 2.38 1.88 2.38", "F -0.35 -3.51 -0.35", "F -3.05 1.98 -0.33", "F -0.33 1.98 -3.05", "F 2.46 -0.81 -3.05", "F -3.05 -0.81 2.47", "F 2.43 1.94 -3.02", "F -3.02 1.95 2.44", "Ca -4.32 0.55 1.03", "Ca 1.03 0.55 -4.32", "Ca 1.07 3.30 -1.68", "Ca -1.68 3.30 1.08"], "next_state_found": {"method": "HSE06", "higher_by_eV": {"HSE06": 0.2}, "net_spin_μB": 1, "structure": "One Y lies on an 8-fold site of Ca, with 9 F at 2.31 to 2.53 Å. One F lies between the sites, with 1 Y at 2.31 Å, 3 Ca at 2.40 to 2.72 Å and 8 F at 2.42 to 2.67 Å. Those two atoms are 2.31 Å apart. Its largest moments, in μB, are 0.35 on Y and 0.10 on Ca."}}, {"method": "HSE06", "charge": -2, "stable_for_fermi_levels_eV": [9.27, 9.45], "net_spin_μB": 0, "structure": "One F lies between the sites, with 3 Ca at 2.25 to 2.27 Å and 8 F at 2.42 to 2.79 Å. One F lies between the sites, with 1 Y at 2.21 Å, 2 Ca at 2.29 Å and 8 F at 2.39 to 2.82 Å. One F lies between the sites, with 1 Y at 2.25 Å, 3 Ca at 2.34 to 3.00 Å and 8 F at 2.50 to 3.01 Å. One Y lies on an 8-fold site of Ca, with 8 F at 2.21 to 2.51 Å. A 4-fold site of F is empty, 3.90 Å from the F, 3.75 Å from the F and 2.20 Å from the F. A 4-fold site of F is empty, 1.66 Å from the F, 1.50 Å from the F and 1.74 Å from the F. The two empty sites are 2.72 Å apart.", "energy_eV": {"HSE06": -2824.351}, "of_which_Kumagai_Oba_correction_eV": 0.638, "nearest_atoms": ["F 1.01 -1.35 -1.49", "F -0.86 0.51 -1.37", "F 0.99 0.64 0.47", "Y -1.21 0.95 0.77", "Ca 1.37 0.85 -1.83", "Ca 1.36 0.91 3.43", "Ca -1.20 -1.68 -1.92", "Ca 1.40 -1.65 0.73", "Ca -1.29 -1.71 3.43", "F -0.15 2.70 -0.37", "F 0.00 2.36 2.22", "F -2.63 2.31 2.10", "F -2.86 -0.32 -0.36", "F -0.06 -3.29 -0.51", "F 3.10 -0.35 -0.57", "F -2.80 -0.33 2.21", "F -2.78 2.39 -0.57", "F 0.00 -0.39 -3.59", "F 2.83 -0.39 2.18", "F 2.78 2.40 -0.58", "F 2.82 -3.17 -0.55", "F 0.04 -0.39 4.92", "F 0.04 -3.15 -3.33", "F 2.80 -0.38 -3.34", "F 0.04 2.38 -3.25", "F -2.74 -0.39 -3.25"], "next_state_found": {"method": "HSE06", "higher_by_eV": {"HSE06": 0.07}, "net_spin_μB": 0, "structure": "One F lies between the sites, with 1 Y at 2.26 Å, 2 Ca at 2.30 to 2.31 Å and 8 F at 2.42 to 2.79 Å. One F lies between the sites, with 1 Y at 2.21 Å, 2 Ca at 2.29 to 2.30 Å and 7 F at 2.40 to 2.77 Å. One F lies between the sites, with 1 Y at 2.26 Å, 2 Ca at 2.30 to 2.31 Å and 8 F at 2.41 to 2.78 Å. One Y lies on an 8-fold site of Ca, with 9 F at 2.21 to 2.66 Å. A 4-fold site of F is empty, 4.13 Å from the F, 2.72 Å from the F and 4.13 Å from the F. A 4-fold site of F is empty, 1.59 Å from the F, 1.59 Å from the F and 1.60 Å from the F. The two empty sites are 3.85 Å apart."}}, {"method": "HSE06", "charge": -3, "stable_for_fermi_levels_eV": null, "net_spin_μB": 1, "structure": "One F lies between the sites, with 3 Ca at 2.26 to 2.28 Å and 8 F at 2.46 to 2.82 Å. One F lies between the sites, with 2 Ca at 2.25 to 2.28 Å, 1 Y at 2.26 Å and 8 F at 2.45 to 2.80 Å. One F lies between the sites, with 1 Y at 2.24 Å, 3 Ca at 2.31 to 2.95 Å and 7 F at 2.50 to 2.82 Å. One Y lies on an 8-fold site of Ca, with 8 F at 2.24 to 2.63 Å. A 4-fold site of F is empty, 3.94 Å from the F, 3.80 Å from the F and 2.19 Å from the F. A 4-fold site of F is empty, 1.70 Å from the F, 1.54 Å from the F and 1.76 Å from the F. The two empty sites are 2.72 Å apart. Its largest moments, in μB, are 0.36 on Y and 0.10 on Ca.", "energy_eV": {"HSE06": -2814.627}, "of_which_Kumagai_Oba_correction_eV": 1.591}], "search": {"charges_tried": [-4, -3, -2, -1, 0, 1, 2], "r2SCAN_relaxations_in_the_small_cell": 446, "r2SCAN_relaxations_in_the_main_cell": 53, "HSE06_relaxations": 24}, "host_crystal": {"lattice": "relaxed in r²SCAN", "primitive_cell_Å": ["2.7193 -2.7193 0.0000", "-2.7193 0.0000 -2.7193", "2.7193 2.7193 0.0000"], "atoms_Å": ["Ca 0.0000 0.0000 0.0000", "F 1.3596 -1.3596 -1.3596", "F 1.3596 1.3596 -1.3596"], "static_permittivity_in_r2SCAN_xx_yy_zz": [7.2, 7.2, 7.2], "supercells": {"small": {"atoms": 72, "nearest_image_Å": 10.2}, "main": {"atoms": 120, "nearest_image_Å": 12.8, "matrix": [[-4, -3, -1], [-2, 2, 1], [-2, -3, -4]], "k_point": [0.23, -0.23, 0.25]}, "large": {"atoms": 240, "nearest_image_Å": 16.3}}}, "notes_on_the_results": {"notes_with_values_in_HSE06_unless_they_name_another_method": ["Y_Ca–F_i(-1) has more of the host's atoms off their sites than at 0, so its further carriers may be held by the rearranged host as much as by the defect.", "Y_Ca–F_i(-2) has more of the host's atoms off their sites than at 0, so its further carriers may be held by the rearranged host as much as by the defect.", "Y_Ca(-1) has more of the host's atoms off their sites than at +1, so its further carriers may be held by the rearranged host as much as by the defect.", "F_i(+1) has another spin within 0.1 eV, so its spin is undecided.", "F_i(+1) has more of the host's atoms off their sites than at -1, so its further carriers may be held by the rearranged host as much as by the defect.", "In HSE06 the host traps a hole by itself, 0.40 eV from the band's edge, so a further one that a defect holds no more than 0.05 eV deeper isn't counted."]}, "run_times": ["search of many r²SCAN relaxations, four at a time, in the small cell, 11 runs (72 to 73 atoms): 592 to 2,164 s each on 16 vCPUs (AMD EPYC).", "r²SCAN relaxation, in the main cell, 54 runs: 29 to 351 s each on 8 vCPUs (AMD EPYC).", "HSE06 band edges, in the primitive cell (3 atoms): 7 s on 32 vCPUs (AMD EPYC).", "r²SCAN band edges, in the primitive cell, 2 runs (3 atoms): 5 to 17 s each on 32 vCPUs (AMD EPYC).", "HSE06 relaxation, in the main cell, 25 runs: 5 to 21 s each on one H100.", "r²SCAN relaxation, in the large cell, 6 runs: 4 to 9 s each on one H100.", "PBE0 relaxation, in the main cell, 6 runs: 5 to 8 s each on one H100.", "PBE0 band edges, in the primitive cell (3 atoms): 6 s on 32 vCPUs (AMD EPYC)."]}